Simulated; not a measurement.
{"film": "amorphous In–Zn oxide (In:Zn = 1:2)", "defect": "an oxygen vacancy", "method": "Plane-wave PAW DFT in VASP 6.6.1, with the potentials In_d, Ga_d_GW, Zn, O and H, at 450 eV, in a periodic amorphous cell of about 72 metal atoms, made self-consistent at the one k-point (¼, ¼, ¼). Each run begins with a rough one in PBEsol, which in a charged cell gives a BRMIX warning, as it starts from neutral atoms. Every run is a single point at a structure that r²SCAN relaxed in our DFT code, in a cell that a learned potential had quenched. A defect's structure is a minimum from a search about one site. It needn't be the lowest there, nor its charge the stable one. The cell has one defect for about 100 O, and a uniform background cancels any charge. Its O are matched to the perfect film's by the least movement, which also names any vacant site, and a distance from the defect is from the nearest of that site and its H. The O K edge is the absorption of X-rays by one O's 1s electron, in the dipole approximation, as the mean of three polarisations. The cell is made self-consistent, without spin, with a whole 1s electron or half of one taken from that O and from the cell, in the meta-GGA r²SCAN or LAK. With that density held, the empty levels are found at four special k-points. A line's energy is its level, plus the cost in total energy of the whole hole in the same functional, plus one constant for each method, which puts crystalline ZnO's highest peak at 537.6 eV, the median of seven published spectra, which span 1.1 eV. Lines are Gaussians, 1 eV wide at half height, and there are no vibrations or excitations of a second electron. Everything is for 528 to 548 eV. The edge is where the cross-section first reaches 0.25 Mb, the mean energy is weighted by it, and a peak is a maximum that stands out by 3% of the highest. An initial-state shift is the depth of r²SCAN's 1s level with no hole, less the mean in the perfect cell. For that, the levels of the half of the atoms that lie furthest from the defect are aligned with the perfect cell's. The O is the hydroxyl's, or at a vacancy the one within 4 Å whose level the vacancy changes most, up or down. It's compared with the O at the same site of the perfect film. A film's spectrum would be the mean over all its O. The initial-state shifts aren't corrected for the charged defect's periodic images or background. In, Ga and Zn count as bonded to O within 2.65, 2.35 and 2.5 Å, and to H within 2.45, 2.2 and 2.25, and H to O within 1.3.", "film's_making": "The film is modelled by 7 cubic, periodic and stoichiometric cells of 156 atoms, with no surface and no hydrogen of their own. A learned potential cooled each from a melt, at 10 K/ps from 1,900 to 700 K, at no pressure. 1 more of this film's cells was dropped for beginning to crystallise. r²SCAN relaxed the cells to zero pressure, though a cube keeps a shear stress of about 1 GPa, and aged them: it put a vacancy (neutral, and +2) or a proton at each O, or a hydride beside each metal atom, relaxed, undid that and relaxed again, and kept any form that was over 0.04 eV lower with no O–O or metal–metal bond. A wider search can still find lower ones. A sputtered or ALD film isn't made so, and its structure may differ.", "known_errors": "At three sites in r²SCAN with a whole hole, a 3×3×3 mesh in place of the four k-points changed the cross-section by 1% on average, and moved the edge and peaks by at most 0.1 eV, though a faint peak can come or go. No larger cell was tried, and no second code has repeated a spectrum.", "lab_check": "Six measured peaks of crystalline β-Ga₂O₃, In₂O₃ and Mg(OH)₂ were compared with our nearest ones. On the scale that we had fixed beforehand, from the highest peaks of ZnO and MgO, r²SCAN's with a whole hole were 1.0 eV off on average, or 30% of the peaks' spacing, which misses our bar of 15%. That matched different peaks of MgO, so after seeing the spectra we set the scale here on ZnO alone. On it the miss is 0.5 eV (15%) with a whole hole in either functional, which is no fresh test. Half a hole does as well on the oxides, but gives no separate first peak in the hydroxide. The heights weren't checked, and we found no measured spectrum of a film like these or of a defect.", "series": "O K edges: oxygen vacancies in amorphous In–Zn oxide (In:Zn = 1:2)", "cell": {"name": "cell 4, site 88, from a later search", "atoms_with_no_defect": "In24 Zn48 O84", "side_Å": 12.48, "film's_density_g/cm³": 6.17}, "charge": "+2", "metals_about_the_vacant_site_in_the_perfect_film": "In2Zn2", "atoms_within_4_Å_of_the_defect_or_described_below,_by_their_numbers_in_this_cell,_xyz_in_Å": "the vacant site: 0.00 0.00 0.00; Zn 61: 0.50 -2.15 -0.24; O 127: -1.39 -1.76 0.25; In 6: -2.26 -0.12 1.16; In 10: 2.50 0.21 0.48; O 142: 1.95 0.62 -1.59; Zn 37: 0.34 0.04 -2.66; O 113: 2.10 -1.77 0.84; O 76: -0.35 1.92 -2.18; O 109: 1.60 0.77 2.42; O 131: -1.49 1.46 2.19; Zn 66: -2.36 -1.38 -1.47; O 144: -3.00 0.32 -0.77; O 151: 0.98 -2.22 -2.07; Zn 62: -2.16 1.93 -1.46; In 18: 1.56 2.72 -1.22; O 126: -1.28 -0.94 -3.02; O 122: 0.32 3.44 0.31; In 3: -0.16 0.62 3.56; Zn 30: -1.34 3.18 1.45; O 134: 2.96 2.31 0.44; O 107: 0.15 -3.87 0.70; O 112: -1.42 -1.07 3.51", "O": "atom 127", "is": "the most changed O within 4 Å", "neighbours_(and_how_many_O_each_metal_has)": "Zn at 2.00 Å (4 O), Zn at 2.01 Å (4 O), Zn at 2.06 Å (4 O), In at 2.06 Å (4 O)", "from_the_defect_Å": 2.26, "in_the_perfect_film": "Zn at 1.92 Å (4 O), Zn at 1.94 Å (4 O), In at 2.09 Å (5 O), Zn at 2.10 Å (5 O)", "moved_from_there_Å": 0.48, "initial-state_shift_in_r²SCAN_eV": 0.58, "of_which_the_change_from_the_perfect_film_eV": 1.1, "absorption_in_the_perfect_film": {"cross-section_in_Mb_at_every_0.5_eV_from_528_eV": {"r²SCAN, whole hole": "0.00 0.00 0.00 0.00 0.01 0.03 0.08 0.15 0.22 0.30 0.42 0.60 0.88 1.12 1.09 0.92 0.81 0.76 0.77 0.76 0.67 0.59 0.55 0.55 0.60 0.66 0.67 0.62 0.56 0.50 0.42 0.37 0.32 0.29 0.33 0.37 0.38 0.39 0.40 0.37 0.37", "r²SCAN, half a hole": "0.00 0.00 0.00 0.01 0.04 0.08 0.12 0.17 0.23 0.33 0.43 0.55 0.78 0.97 1.04 1.04 1.00 0.95 0.92 0.87 0.77 0.69 0.65 0.67 0.76 0.84 0.84 0.79 0.73 0.62 0.53 0.44 0.38 0.40 0.43 0.43 0.45 0.46 0.44 0.43 0.42", "LAK, whole hole": "0.00 0.00 0.00 0.00 0.01 0.04 0.09 0.16 0.23 0.31 0.44 0.63 0.93 1.13 1.03 0.86 0.76 0.74 0.74 0.71 0.62 0.55 0.52 0.52 0.57 0.64 0.64 0.58 0.53 0.47 0.40 0.36 0.31 0.29 0.34 0.37 0.38 0.39 0.39 0.36 0.35"}, "peaks_in_eV_(and_Mb)": {"r²SCAN, whole hole": "534.7 (1.14), 540.8 (0.67)", "r²SCAN, half a hole": "535.2 (1.05), 540.7 (0.85), 546.4 (0.46)", "LAK, whole hole": "534.5 (1.13), 540.7 (0.65), 546.8 (0.39)"}, "edge_eV": {"r²SCAN, whole hole": 532.21, "r²SCAN, half a hole": 532.13, "LAK, whole hole": 532.12}, "mean_energy_eV": {"r²SCAN, whole hole": 538.81, "r²SCAN, half a hole": 539.06, "LAK, whole hole": 538.75}}, "absorption_with_the_defect": {"cross-section_in_Mb_at_every_0.5_eV_from_528_eV": {"r²SCAN, whole hole": "0.00 0.00 0.00 0.00 0.00 0.02 0.09 0.20 0.34 0.46 0.57 0.72 0.98 1.17 1.23 1.07 0.80 0.67 0.63 0.64 0.62 0.54 0.49 0.46 0.45 0.45 0.46 0.47 0.48 0.50 0.48 0.38 0.30 0.27 0.29 0.33 0.38 0.42 0.42 0.41 0.41", "r²SCAN, half a hole": "0.00 0.00 0.00 0.00 0.01 0.05 0.14 0.27 0.39 0.47 0.52 0.65 0.89 1.20 1.34 1.19 1.04 0.94 0.85 0.80 0.74 0.67 0.62 0.59 0.58 0.57 0.59 0.60 0.63 0.64 0.53 0.41 0.33 0.32 0.35 0.40 0.44 0.46 0.45 0.45 0.47", "LAK, whole hole": "0.00 0.00 0.00 0.00 0.01 0.04 0.12 0.23 0.37 0.50 0.62 0.77 1.00 1.14 1.17 0.99 0.74 0.63 0.60 0.62 0.58 0.50 0.46 0.44 0.44 0.44 0.44 0.45 0.45 0.48 0.46 0.37 0.30 0.28 0.29 0.33 0.37 0.40 0.41 0.38 0.39"}, "peaks_in_eV_(and_Mb)": {"r²SCAN, whole hole": "534.9 (1.23), 542.6 (0.51)", "r²SCAN, half a hole": "534.9 (1.34), 542.3 (0.65)", "LAK, whole hole": "534.8 (1.18), 542.6 (0.48)"}, "edge_eV": {"r²SCAN, whole hole": 531.68, "r²SCAN, half a hole": 531.44, "LAK, whole hole": 531.56}, "mean_energy_eV": {"r²SCAN, whole hole": 538.48, "r²SCAN, half a hole": 538.62, "LAK, whole hole": 538.38}}, "change_from_the_perfect_film_eV": {"edge": {"r²SCAN, whole hole": -0.53, "r²SCAN, half a hole": -0.69, "LAK, whole hole": -0.56}, "mean energy": {"r²SCAN, whole hole": -0.33, "r²SCAN, half a hole": -0.44, "LAK, whole hole": -0.37}}, "run_times": ["r²SCAN ground state, with core levels and field gradients, in VASP, 2 runs (155 to 156 atoms): 675 to 713 s each on 16 vCPUs (AMD EPYC).", "r²SCAN single point with a core hole, and its absorption at that density, in VASP, 2 runs (155 to 156 atoms): 1,492 to 1,545 s each on 16 vCPUs (AMD EPYC).", "r²SCAN single point with half a core hole, and its absorption at that density, in VASP, 2 runs (155 to 156 atoms): 1,652 to 3,764 s each on 16 vCPUs (AMD EPYC).", "LAK single point with a core hole, and its absorption at that density, in VASP, 2 runs (155 to 156 atoms): 1,906 to 2,335 s each on 16 vCPUs (AMD EPYC).", "LAK ground state, with core levels and field gradients, in VASP, 2 runs (155 to 156 atoms): 681 to 781 s each on 16 vCPUs (AMD EPYC)."]}